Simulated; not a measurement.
{"formula": "Sr2LaGaSe5", "space_group": "Cmc2_1", "property": "band gap under pressure", "method": {"name": "r²SCAN+rVV10, from cells of slightly less and more volume with the shape and atoms relaxed, at 0 K", "program": "dft", "known_error": "In our tests of r²SCAN on nine mostly stiff crystals without moments, the gap's dE/d ln V was on average 1.0 eV from the measured one and its dE/dP 7 meV per GPa, though a soft crystal's error per GPa can be many times that."}, "notes": ["The remaining notes are on the crystal's structure and ground state.", "The gap in r²SCAN+rVV10 is typically 20 to 30% too narrow, by our tests."], "caution": "Some of these results are doubtful; see the notes after them.", "structure": {"cell": {"a": 4.161, "b": 18.931, "c": 12.775}, "sites": [["Sr", "4a", 0, 0.1142, 0], ["Sr", "4a", 0, 0.1192, 0.3522], ["La", "4a", 0, 0.205, 0.6553], ["Ga", "4a", 0, 0.4447, 0.2569], ["Se", "4a", 0, 0.0381, 0.6506], ["Se", "4a", 0, 0.2962, 0.9948], ["Se", "4a", 0, 0.3224, 0.3229], ["Se", "4a", 0, 0.3576, 0.6741], ["Se", "4a", 0, 0.4963, 0.9186]], "relaxed_in": "r²SCAN+rVV10", "starting_structure": "a calculated one from the Alexandria database"}, "values": {"gap_slope_with_pressure_meV_per_GPa": -16.9, "gap_slope_with_log_volume_eV": 0.69, "least_direct_gap_slope_with_log_volume_eV": 0.69, "hydrostatic_bulk_modulus_GPa": 41.2}, "ground_state": {"method": "r²SCAN+rVV10", "program": "dft", "energy_above_hull_meV_per_atom": 48, "band_gap_eV": 1.45, "magnetic_order": "none"}, "notes_on_the_results": {"notes": ["With 2% less and more volume (steps of 0.02 in ln V), and the shape and atoms relaxed, the pressure changes by +0.86 and −0.78 GPa, which is a bulk modulus of 41.2 GPa. Each 1% of volume changes a by 0.19%, b by 0.47% and c by 0.33%.", "The r²SCAN+rVV10 gap changes by −13 meV when squeezed and by +14 meV when stretched, so dE/d ln V is 0.69 eV and dE/dP is −16.9 meV per GPa.", "The gap stays direct, so the least direct gap has nearly the same slope.", "A slope of under 1 eV in the volume is within the method's error, so even its sign is unsure."]}, "run_times": {"this_property": ["r²SCAN+rVV10 relaxation in a fixed cell, 8 runs (18 atoms, 80 k-points): from 22 s (3 steps) to 2.5 min (7 steps) on 16 vCPUs, summing to 9.9 min.", "r²SCAN+rVV10 single point with band energies, 3 runs (18 atoms, 20 k-points): from 16 s (bands at 21 k-points) to 39 s (bands at 54 k-points) on 16 vCPUs, summing to 76 s.", "Together these used 3.0 vCPU-hours."]}}